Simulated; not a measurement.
{"formula": "C22H28MnN6O10S2", "space_group": "P-1", "property": "relaxed structure and formation energy", "method": {"name": "r²SCAN+rVV10", "program": "dft", "known_error": "On molecular and organic crystals with hydrogen in our tests, none with a Hubbard U, it put 14 formation energies 0.1 eV per atom below their measured enthalpies, and made volumes 5% too small, on average. Its competing phases and elements may have used any of our builds. Put on one zero, their energies agreed within 0.13 meV per atom in nine of ten, but about one magnetic run in fifty ended in another state."}, "notes": ["The hull is built from a list of measured and predicted phases of these elements, in the same method. Most of those were relaxed by a learned potential and then loosely by DFT, which in a few left the potential's cell as it was.", "In our tests the cohesive energies of 22 transition metals missed by 0.4 eV per atom on average, and a compound carries its elements' errors in proportion.", "The formation energy leaves out zero-point energy, which matters with so much hydrogen.", "The cohesive energy is relative to free atoms, and not to free molecules.", "An organic compound can lie far above the hull and still keep, since its bonds change only over high barriers.", "The groups are judged by their atoms' distances, and leave out bonds to metals.", "A label such as N1 counts that element's sites, in the structure's order.", "Our list of phases has no other structure of this formula, so none was compared.", "Without a U, the gap in r²SCAN+rVV10 of a compound with moments on an open d shell can be several times too narrow.", "r²SCAN+rVV10 can choose the wrong magnetic order, or give one to a crystal that really has none."], "caution": "Some of these results are doubtful; see the notes after them.", "values": {"formation_energy_eV_per_atom": -0.407, "energy_above_hull_meV_per_atom": 178, "cohesive_energy_eV_per_atom": 4.78, "band_gap_eV": 1.04, "gap_is_direct": false, "least_direct_gap_eV": 1.06, "density_g_per_cm3": 1.64, "volume_Å3_per_atom": 9.61, "magnetic_order": "ferromagnetic", "kind_of_order_is_decided_in_this_method": false, "net_moment_μB_per_formula_unit": 5.0, "covalent_groups_of_non_metals_per_formula_unit": {"C11H8N3O2S": 2, "H2O": 6}, "dimensions_of_bonding": 0, "is_polar": false, "nearest_neighbours_Å": {"H–O": 0.98, "H–C": 1.08, "C–O": 1.25, "N–C": 1.32, "C–C": 1.39, "C–S": 1.76, "Mn–O": 2.19}, "neighbours": {"N1": "2 C at 1.33 and 1.34 Å (118° apart) and 1 Mn at 2.23 Å", "N2 and N3": "2 C at 1.32 to 1.34 Å (116 to 118° apart)", "H1, H3, H7, H8, H10, H12, H13 and H14": "1 C at 1.08 to 1.10 Å", "H2 and H11": "1 O at 0.98 Å, facing 1 O at 1.79 to 1.81 Å (O–H···O 151 to 155°)", "H4": "1 O at 0.98 Å, facing 1 N at 1.82 Å (O–H···N 165°)", "H5, H6 and H9": "1 O at 0.98 to 1.00 Å, facing 1 O at 1.62 to 1.72 Å (O–H···O 167 to 173°)", "Mn": "4 O at 2.19 Å and 2 N at 2.23 Å [MnO₄N₂ octahedron, angles 87 to 93°]", "C1, C4 and C6": "1 H at 1.08 to 1.09 Å, 1 N at 1.33 to 1.34 Å and 1 C at 1.39 Å (N–C–C 123°)", "C2, C3 and C11": "1 H at 1.08 Å and 2 C at 1.39 to 1.40 Å (C–C–C 117 to 119°)", "C5": "3 C (1 at 1.39, 1 at 1.40 and 1 at 1.47 Å)", "C7": "2 N at 1.32 and 1.34 Å (126° apart) and 1 S at 1.76 Å", "C8": "2 O at 1.25 and 1.26 Å (125° apart) and 1 C at 1.53 Å", "C9": "1 N at 1.34 Å and 2 C at 1.39 and 1.47 Å", "C10": "2 H at 1.09 and 1.10 Å (108° apart), 1 C at 1.53 Å and 1 S at 1.80 Å (C–C–S 117°)", "O1": "2 H at 0.98 Å (110° apart)", "O2 and O3": "2 H at 0.98 to 1.00 Å (105 to 111° apart) and 1 Mn at 2.19 Å", "O4 and O5": "1 C at 1.25 to 1.26 Å", "S": "2 C at 1.76 and 1.80 Å (101° apart)"}, "lowest_mixture_of_other_formulas": [{"formula": "(NH4)2CO3·H2O", "space_group": "Pnma", "share_of_atoms": 0.575, "formation_energy_eV_per_atom": -0.855, "structure_is_from": "OQMD"}, {"formula": "C", "share_of_atoms": 0.28}, {"formula": "(NH4)2S", "space_group": "Fm-3m", "share_of_atoms": 0.053, "formation_energy_eV_per_atom": -0.377, "structure_is_from": "OQMD"}, {"formula": "NH4CH2O2N", "space_group": "Ibam", "share_of_atoms": 0.053, "formation_energy_eV_per_atom": -0.731, "structure_is_from": "the Materials Project"}, {"formula": "MnS2", "space_group": "P-3m1", "share_of_atoms": 0.029, "formation_energy_eV_per_atom": -0.8, "structure_is_by_analogy": true}, {"formula": "MnS", "space_group": "F-43m", "share_of_atoms": 0.01, "formation_energy_eV_per_atom": -1.103, "structure_is_from": "the Materials Project"}], "energy_above_that_mixture_meV_per_atom": 178}, "structure": {"cell": {"a": 8.19, "b": 9.073, "c": 9.331, "alpha": 87.88, "beta": 77.31, "gamma": 78.54}, "sites": [["N", "2i", 0.0756, 0.7511, 0.0213], ["N", "2i", 0.2786, 0.6381, 0.387], ["N", "2i", 0.5024, 0.5604, 0.7296], ["H", "2i", 0.0107, 0.4646, 0.2522], ["H", "2i", 0.0728, 0.2257, 0.3543], ["H", "2i", 0.1053, 0.2649, 0.7898], ["H", "2i", 0.1128, 0.7165, 0.5439], ["H", "2i", 0.085, 0.908, 0.7085], ["H", "2i", 0.2319, 0.9814, 0.742], ["H", "2i", 0.267, 0.3344, 0.0797], ["H", "2i", 0.2677, 0.7452, 0.836], ["H", "2i", 0.2831, 0.065, 0.1082], ["H", "2i", 0.2712, 0.8485, 0.2937], ["H", "2i", 0.3483, 0.0036, 0.9395], ["H", "2i", 0.3976, 0.1215, 0.5425], ["H", "2i", 0.4732, 0.2327, 0.906], ["H", "2i", 0.4425, 0.7833, 0.5517], ["Mn", "1a", 0, 0, 0], ["C", "2i", 0.0058, 0.6735, 0.1355], ["C", "2i", 0.0714, 0.5239, 0.1592], ["C", "2i", 0.2145, 0.4509, 0.0607], ["C", "2i", 0.2131, 0.6805, 0.9269], ["C", "2i", 0.2881, 0.5303, 0.941], ["C", "2i", 0.3393, 0.7323, 0.2852], ["C", "2i", 0.3624, 0.4947, 0.373], ["C", "2i", 0.4243, 0.126, 0.3082], ["C", "2i", 0.4399, 0.4646, 0.83], ["C", "2i", 0.4287, 0.1989, 0.4521], ["C", "2i", 0.5184, 0.3131, 0.8264], ["O", "2i", 0.0498, 0.7592, 0.6403], ["O", "2i", 0.107, 0.9923, 0.7628], ["O", "2i", 0.2556, 0.0136, 0.0271], ["O", "2i", 0.2908, 0.155, 0.2592], ["O", "2i", 0.4425, 0.966, 0.7496], ["S", "2i", 0.278, 0.3716, 0.5054]], "relaxed_in": "r²SCAN+rVV10", "before_relaxation": {"source": "a measured one from the Crystallography Open Database", "space_group": "P-1", "cell": {"a": 8.459, "b": 9.24, "c": 9.36, "alpha": 87.4, "beta": 75.86, "gamma": 79.87}, "sites": [["N", "2i", 0.0768, 0.7545, 0.0333], ["N", "2i", 0.3013, 0.6339, 0.3762], ["N", "2i", 0.4912, 0.5625, 0.7413], ["H", "2i", 0.0058, 0.4824, 0.2534], ["H", "2i", 0.0551, 0.2129, 0.3792], ["H", "2i", 0.0899, 0.2744, 0.7851], ["H", "2i", 0.098, 0.7268, 0.5413], ["H", "2i", 0.0999, 0.93, 0.7053], ["H", "2i", 0.2259, 0.9808, 0.7469], ["H", "2i", 0.2354, 0.36, 0.0882], ["H", "2i", 0.2621, 0.7342, 0.8595], ["H", "2i", 0.2712, 0.0656, 0.0985], ["H", "2i", 0.3214, 0.8231, 0.2791], ["H", "2i", 0.3309, 0.0079, 0.9625], ["H", "2i", 0.4044, 0.1338, 0.5272], ["H", "2i", 0.4466, 0.2544, 0.906], ["H", "2i", 0.4614, 0.7793, 0.5633], ["Mn", "1a", 0, 0, 0], ["C", "2i", 0.0031, 0.6779, 0.1484], ["C", "2i", 0.0596, 0.5315, 0.1721], ["C", "2i", 0.1962, 0.4588, 0.0742], ["C", "2i", 0.2097, 0.6826, 0.9396], ["C", "2i", 0.2749, 0.5349, 0.9544], ["C", "2i", 0.3695, 0.7243, 0.2748], ["C", "2i", 0.3773, 0.4926, 0.3615], ["C", "2i", 0.4218, 0.1283, 0.3047], ["C", "2i", 0.4233, 0.4687, 0.8417], ["C", "2i", 0.427, 0.2025, 0.4464], ["C", "2i", 0.492, 0.3206, 0.8369], ["O", "2i", 0.0477, 0.7838, 0.6129], ["O", "2i", 0.1214, 0.9858, 0.7648], ["O", "2i", 0.2414, 0.0319, 0.0279], ["O", "2i", 0.2899, 0.1493, 0.264], ["O", "2i", 0.4477, 0.9539, 0.7578], ["S", "2i", 0.2865, 0.3728, 0.4956]]}}, "measured": ["Measured at 298 K: a = 8.459 Å, b = 9.240 Å, c = 9.360 Å, α = 87.40°, β = 75.86° and γ = 79.87° (Zhu et al., Acta Crystallographica E, 2009; COD 2223038). The relaxed volume is 5.1% smaller. In the measured cell, the relaxed fractional coordinates put the farthest atom 0.44 Å from its measured place."], "notes_on_the_results": {"notes": ["DFT reaches this structure both by itself and after a learned potential has taken the relaxation's first steps. No distortion of lower symmetry was looked for, except any that an order of spins or orbitals brings, so the crystal may be unstable against one.", "Another state ties with parallel spins, which are shown by convention.", "Its volume ends 5% smaller than in the measured structure from which it began. The calculation leaves out thermal and zero-point expansion.", "The strongest bonds, judged by their lengths, form separate MnC₂₂O₈N₆H₂₄S₂ and H₂O groups, and the shortest contact between those is H–O at 1.62 Å. Between atoms other than H it is O–O at 2.61 Å.", "The formation energy is relative to N₂ molecules, H₂ molecules, antiferromagnetic δ-Mn (lower in r²SCAN+rVV10 than its usual form), graphite, O₂ molecules and orthorhombic S₈.", "The MnS in the mixture lies 13 meV per atom below its usual form, which is in space group Fm-3m (COD 9008675).", "The magnetic order is undecided, since the lowest states are too close to rank with confidence. The spins lie 8.2 Å or more apart and hardly couple, so they would be paramagnetic at all but the lowest temperatures.", "The band gap runs from the top of the valence bands at the zone-boundary point k = (0.5, 0, 0.5) in the majority spin to the bottom of the conduction bands at the zone-boundary point k = (0.5, 0.5, 0.5) in the other. The least direct gap within one spin lies at the zone-boundary point k = (0.5, 0.5, 0.5). Here k is in the reciprocal axes of the conventional cell."]}, "run_times": {"relaxation_and_ground_state": ["The learned potential PET-OMat, first guess at the structure, which DFT may not use (69 atoms): 25 s on 4 vCPUs (Intel Xeon).", "r²SCAN+rVV10 single point, 18 runs (spin-polarised): from 9 s (69 atoms, 12 k-points, light settings) to 76 s (69 atoms, 80 k-points) on 16 vCPUs, summing to 6.3 min.", "r²SCAN+rVV10 relaxation, 7 runs (spin-polarised): from 21 s (69 atoms, 3×3×3 k-mesh, 2 steps) to 2.5 min (69 atoms, 3×3×3 k-mesh, 12 steps) on 16 vCPUs, summing to 9.3 min.", "r²SCAN+rVV10 single point with band energies, 3 runs (69 atoms, 80 k-points, spin-polarised): from 75 s (bands at 15 k-points) to 89 s (bands at 48 k-points) on 16 vCPUs (AMD EPYC), summing to 4.0 min.", "Together these used 5.3 vCPU-hours."]}}